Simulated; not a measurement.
{"formula": "Mg6ZnCoO8", "space_group": "P4/mmm", "property": "altermagnetism and spin splitting", "method": {"name": "r²SCAN+U (U = 2.3 eV on Co)", "program": "dft", "known_error": "Its classing of a given order agreed with a second analysis for all 137 antiferromagnets in our tests, so it is as sure as the calculated order and structure."}, "notes": ["In the calculated order, spins are opposed in all of the Co–Co pairs at 4.22 Å and in none at 5.97 Å. The real crystal's pattern can be another.", "The remaining notes are on the crystal's structure and ground state.", "In our tests on oxides, the gap in r²SCAN with a U missed measured ones by 0.5 eV on average, and was about as often too wide as too narrow.", "r²SCAN+U can choose the wrong magnetic order, or give one to a crystal that really has none."], "structure": {"cell": {"a": 4.221, "c": 8.444}, "sites": [["Mg", "1a", 0, 0, 0], ["Mg", "1b", 0, 0, 0.5], ["Mg", "4i", 0, 0.5, 0.2501], ["Zn", "1c", 0.5, 0.5, 0], ["Co", "1d", 0.5, 0.5, 0.5], ["O", "2e", 0, 0.5, 0.5], ["O", "2f", 0, 0.5, 0], ["O", "2g", 0, 0, 0.2501], ["O", "2h", 0.5, 0.5, 0.25]], "relaxed_in": "r²SCAN+U (U = 2.3 eV on Co)", "starting_structure": "a calculated one from the Materials Project"}, "values": {"is_altermagnet": false, "largest_spin_moment_within_a_sphere_μB": 2.57}, "ground_state": {"method": "r²SCAN+U", "program": "dft", "energy_above_hull_meV_per_atom": 12, "magnetic_order": "antiferromagnetic"}, "notes_on_the_results": {"notes": ["It isn't an altermagnet, since a translation takes one spin's atoms to the other's, which makes the two spins' bands the same at every k-point. None of the orders that were searched is one."]}}